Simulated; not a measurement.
{"material": "amorphous C₄₅N₂₆Si₂₁H₈ at 2.887 g/cm³", "family": "covalent amorphous films", "design": {"base": "C", "second": "H", "second_percent": 8, "third": "Si", "third_percent": 21, "fourth": "N", "fourth_percent": 26, "packing": 94}, "nominal_atomic_percent": {"C": 45.0, "H": 8.0, "N": 26.0, "Si": 21.0}, "method": "One cell of this glass, which learned potentials quenched from the melt and DFT then relaxed. One cell's values scatter about the glass's. Springs hindered gas molecules from forming while it was hot, and where there is Si they also hinder any O from bonding to C or H. The density is an input. So fast a quench leaves far more dangling bonds than a real film has, and the composition may really crystallise or unmix. VASP then calculated the cells in r²SCAN+rVV10 at one k-point, without spin. A cell counts as relaxed if no force is over 0.15 eV/Å. A learned potential proposes how the ions follow a strain or a field, and directions in which it slides are pinned. That can leave one cell's modulus a fifth too high. The moduli are Voigt's averages, an upper bound. Neighbours are counted within 0.4 Å of the sum of their covalent radii but not across four-membered rings, and their means are over the atoms other than hydrogen. The mean bond length averages each kind of bond's median, and leaves out bonds to hydrogen. The formation energy is from the elements' crystals and molecules, whose runs had their own cutoff and k-meshes, with no correction. The electrons' responses are plain r²SCAN's. The spectrum is of independent electrons on a finer mesh, with the empty bands raised by HSE06's shift. The index is at 633 nm, from ε∞ in a finite field, with that spectrum's dispersion. A defect's absorption can pull a cell's index below √ε∞.", "check_against_measurements": {"summary": "Against measurements on deposited films, at their measured densities, this method's mean error, and its root-mean-square error in a change, were: Young's modulus 15% high and 31% (9 cases, and 4 with no value); index 31% high and 76% (10 cases, and 7 with no value); dielectric constant κ 4% low and 23% (13 cases, and 1 with no value). Over amorphous materials of all sorts, they were 1% high and 2% for 50 bond lengths, and 1% high and 13% for 53 coordination numbers. The index did no better than predicting no change. No formation energy or thermal conductivity was compared.", "properties": {"Young's modulus": {"bar": "missed, with an error in a change of 31%, against a bar of 22% and 143% for predicting no change", "least_change_taken_as_resolved": "37%"}, "dielectric constant κ": {"bar": "missed, with an error in a change of 23%, against a bar of 15% and 40% for predicting no change", "least_change_taken_as_resolved": "27%"}, "mean bond length": {"bar": "missed, with an error in a change of 2.7% among films, against a bar of 2% and 22% for predicting no change", "least_change_taken_as_resolved": "4%"}, "mean coordination number": {"bar": "missed, with an error in a change of 13% (15% among films), against a bar of 10% and 69% for predicting no change", "least_change_taken_as_resolved": "17%"}}, "failed": {"refractive index": "an error in a change of 76%, against a bar of 3.5% and 18% for predicting no change"}}, "caution": "Some of these results are doubtful; see the notes after them.", "atoms_in_the_cell": {"C": 47, "H": 9, "N": 27, "Si": 22}, "density_g_per_cm3": 2.887, "youngs_modulus_gpa": 295.734, "mean_coordination": 3.427, "mean_bond_length_angstrom": 1.635, "formation_energy_ev_per_atom": -0.14, "pressure_gpa": 7.543, "bulk_modulus_gpa": 208.025, "shear_modulus_gpa": 117.07, "failures": [], "structure_from_the_learned_potential": {"cubic_cell_side_angstrom": 9.665, "positions_angstrom": {"C": [[6.906, 4.356, 4.378], [6.051, 4.044, 1.7], [5.649, 5.248, 2.46], [7.66, 4.602, 8.484], [6.446, 7.898, 7.868], [7.574, 3.289, 6.441], [5.65, 2.2, 7.919], [1.677, 1.244, 4.776], [5.813, 9.034, 8.535], [6.117, 1.231, 2.177], [6.306, 6.714, 8.576], [7.704, 6.786, 6.033], [4.43, 6.82, 0.838], [6.709, 5.628, 6.49], [0.514, 2.153, 4.78], [5.384, 1.253, 4.439], [6.307, 5.415, 3.659], [7.298, 1.992, 5.721], [6.449, 1.26, 3.509], [4.924, 2.073, 6.657], [3.068, 1.453, 5.154], [4.157, 7.7, 1.993], [5.9, 6.82, 0.326], [7.045, 3.274, 2.233], [4.924, 0.559, 1.617], [7.857, 9.264, 6.388], [3.543, 1.932, 6.378], [3.626, 9.487, 3.511], [1.273, 0.126, 4.128], [6.972, 2.114, 1.29], [7.705, 1.919, 4.178], [4.433, 9.052, 2.434], [5.955, 3.118, 0.522], [6.801, 0.284, 9.024], [7.655, 3.396, 3.551], [7.077, 4.389, 5.758], [6.792, 5.554, 7.96], [9.143, 1.448, 3.859], [7.411, 0.872, 6.729], [4.431, 6.113, 2.198], [4.02, 0.906, 4.273], [6.752, 1.229, 7.932], [8.044, 3.444, 7.776], [5.787, 1.842, 5.603], [7.369, 8.034, 6.802], [2.265, 8.805, 3.709], [5.339, 3.111, 8.972]], "H": [[0.079, 2.268, 5.774], [9.36, 1.766, 2.823], [5.199, 0.255, 0.614], [6.361, 7.713, 0.759], [6.224, 8.699, 3.133], [8.569, 9.242, 5.585], [6.41, 6.0, 0.807], [4.16, 3.242, 4.097], [4.523, 8.199, 5.943]], "N": [[3.587, 8.514, 6.151], [3.122, 4.587, 7.188], [2.571, 7.252, 8.327], [3.015, 6.293, 4.751], [1.512, 7.091, 1.233], [1.905, 0.148, 7.797], [1.453, 4.82, 2.798], [0.48, 5.605, 8.153], [2.142, 9.639, 0.869], [8.617, 8.854, 1.561], [2.467, 2.519, 2.078], [9.548, 0.04, 3.936], [6.902, 8.254, 3.739], [9.339, 6.932, 3.674], [9.44, 1.113, 9.393], [0.175, 3.658, 0.401], [1.021, 2.855, 7.502], [0.056, 8.188, 8.879], [8.927, 4.086, 3.301], [2.731, 4.746, 0.238], [0.91, 7.563, 6.126], [3.733, 4.106, 4.378], [0.609, 4.921, 5.55], [5.395, 6.148, 5.97], [4.559, 9.23, 8.647], [8.805, 6.086, 1.109], [3.014, 2.24, 9.144]], "Si": [[1.718, 3.747, 1.279], [9.526, 7.598, 0.774], [0.693, 3.87, 4.198], [0.947, 7.208, 7.803], [3.612, 3.841, 8.761], [2.375, 8.339, 1.958], [9.474, 2.64, 8.696], [9.446, 5.576, 2.617], [1.33, 4.497, 7.081], [3.931, 5.193, 5.736], [3.259, 8.707, 7.774], [8.039, 0.621, 0.598], [9.101, 5.05, 9.465], [8.549, 8.444, 3.246], [9.459, 6.484, 5.383], [0.993, 9.623, 9.209], [2.344, 1.772, 7.679], [6.427, 6.895, 4.679], [2.772, 6.443, 0.127], [3.147, 1.433, 1.028], [2.402, 7.754, 5.222], [3.112, 5.327, 3.349]]}}, "structure_relaxed_by_dft": {"cubic_cell_side_angstrom": 9.665, "positions_angstrom": {"C": [[6.911, 4.364, 4.365], [6.07, 4.056, 1.673], [5.653, 5.264, 2.431], [7.649, 4.608, 8.472], [6.434, 7.914, 7.852], [7.592, 3.283, 6.425], [5.677, 2.177, 7.933], [1.655, 1.235, 4.81], [5.824, 9.056, 8.511], [6.096, 1.264, 2.177], [6.314, 6.745, 8.572], [7.696, 6.767, 6.039], [4.433, 6.825, 0.823], [6.698, 5.625, 6.493], [0.49, 2.15, 4.776], [5.36, 1.252, 4.434], [6.285, 5.418, 3.639], [7.284, 1.971, 5.705], [6.436, 1.264, 3.5], [4.929, 2.043, 6.666], [3.061, 1.468, 5.153], [4.145, 7.689, 2.001], [5.898, 6.863, 0.331], [7.057, 3.276, 2.216], [4.885, 0.611, 1.637], [7.933, 9.241, 6.408], [3.551, 1.942, 6.38], [3.593, 9.486, 3.487], [1.263, 0.117, 4.159], [6.967, 2.101, 1.292], [7.695, 1.915, 4.167], [4.429, 9.064, 2.453], [5.96, 3.142, 0.522], [6.803, 0.31, 9.022], [7.669, 3.395, 3.537], [7.074, 4.386, 5.737], [6.803, 5.566, 7.962], [9.13, 1.443, 3.844], [7.472, 0.867, 6.737], [4.43, 6.117, 2.182], [3.992, 0.938, 4.254], [6.819, 1.235, 7.908], [8.051, 3.454, 7.742], [5.782, 1.839, 5.597], [7.391, 8.031, 6.796], [2.249, 8.798, 3.728], [5.351, 3.103, 8.968]], "H": [[0.034, 2.313, 5.758], [9.337, 1.748, 2.8], [5.169, 0.258, 0.645], [6.329, 7.78, 0.743], [6.204, 8.704, 3.17], [8.699, 9.216, 5.65], [6.444, 6.071, 0.838], [4.129, 3.224, 4.097], [4.476, 7.911, 6.09]], "N": [[3.632, 8.481, 6.145], [3.117, 4.583, 7.191], [2.57, 7.26, 8.333], [3.024, 6.287, 4.742], [1.507, 7.091, 1.237], [1.924, 0.146, 7.796], [1.45, 4.842, 2.777], [0.471, 5.604, 8.142], [2.153, 9.648, 0.872], [8.6, 8.856, 1.571], [2.435, 2.533, 2.099], [9.539, 0.032, 3.939], [6.891, 8.254, 3.769], [9.323, 6.927, 3.674], [9.455, 1.112, 9.395], [0.173, 3.661, 0.387], [1.025, 2.85, 7.499], [0.065, 8.192, 8.892], [8.937, 4.077, 3.273], [2.721, 4.749, 0.234], [0.908, 7.554, 6.126], [3.71, 4.096, 4.373], [0.621, 4.912, 5.537], [5.377, 6.14, 5.981], [4.572, 9.269, 8.632], [8.797, 6.097, 1.105], [3.014, 2.247, 9.157]], "Si": [[1.703, 3.754, 1.274], [9.531, 7.602, 0.783], [0.72, 3.861, 4.17], [0.943, 7.209, 7.806], [3.616, 3.845, 8.767], [2.382, 8.339, 1.963], [9.472, 2.634, 8.688], [9.44, 5.582, 2.608], [1.325, 4.492, 7.075], [3.918, 5.178, 5.736], [3.269, 8.704, 7.764], [8.066, 0.623, 0.615], [9.086, 5.06, 9.456], [8.534, 8.444, 3.265], [9.464, 6.468, 5.378], [1.016, 9.622, 9.21], [2.346, 1.774, 7.681], [6.388, 6.884, 4.675], [2.77, 6.448, 0.133], [3.147, 1.445, 1.06], [2.404, 7.751, 5.223], [3.113, 5.327, 3.327]]}}, "notes_on_the_results": {"known_limit": "A later test found that the cells of amorphous C₄₅N₂₆Si₂₁H₈ at 2.887 g/cm³ (a packing of 94) have partly unmixed. On average, C is 71% of the atoms in a cell's richer half and 15% in the other, where a random mix would give about 53% and 37%. The means over the cells may therefore depend on their size, and needn't be a uniform film's. "}, "run_times": ["melt and quenches on learned NEPs in LAMMPS, and an anneal on PET-MAD-S 1.6, 6 runs (105 to 107 atoms): 4,920 to 5,346 s each on 4 vCPUs (AMD EPYC).", "r²SCAN+rVV10 relaxation in VASP, 5 runs (105 to 107 atoms): 411 to 790 s each on 16 vCPUs (AMD EPYC).", "r²SCAN response to a field in VASP, with no result, 2 runs: 41 to 53 s each on 16 vCPUs (AMD EPYC).", "r²SCAN+rVV10 elastic constants in VASP, 5 runs (105 to 107 atoms): 424 to 834 s each on 16 vCPUs (AMD EPYC, Intel Xeon).", "HSE06 levels in VASP, 3 runs (106 to 107 atoms): 57 to 464 s each on 16 vCPUs (AMD EPYC, Intel Xeon).", "r²SCAN optical spectrum in VASP, 3 runs (106 to 107 atoms): 314 to 411 s each on 16 vCPUs (AMD EPYC).", "r²SCAN response to a field in VASP (107 atoms): 775 s on 16 vCPUs (Intel Xeon).", "r²SCAN+rVV10 force constants in VASP (107 atoms): 541 s on 16 vCPUs (AMD EPYC)."]}